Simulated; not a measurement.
{"formula": "CuV2O6", "space_group": "P-1", "property": "electronic permittivity and Born charges", "method": {"name": "HSE06 perturbation theory, with the ions held, on the structure from r²SCAN, in its magnetic order", "program": "dft", "known_error": "In our tests of HSE06 on 15 magnetic insulators, beside four in which it gave no value or didn't finish, the electronic permittivity was typically 6% from the measured one, and no crystal's mean error was much over 10%, except in two compounds of Eu, whose values were 20 and 51% too high."}, "notes": ["The indices and the reflectance, at normal incidence, hold well below the gap and above the vibrations, and the polarisability is by Clausius and Mossotti's relation. A single permittivity is a mean over directions, and the single index and the reflectance follow from the mean electronic permittivity. The principal indices are listed lowest first, and the birefringence is their spread.", "Tensors have x along a and y in the plane of a and b, and a Born tensor is that of the atom at its site's listed position, with a row for each direction of the field. An element's sites are numbered in the structure's order.", "The structure's stability wasn't tested in HSE06.", "The remaining notes are on the crystal's structure and ground state.", "r²SCAN can choose the wrong magnetic order, or give one to a crystal that really has none."], "caution": "Some of these results are doubtful; see the notes after them.", "structure": {"cell": {"a": 3.592, "b": 4.904, "c": 6.681, "alpha": 77.6, "beta": 86.51, "gamma": 73.87}, "sites": [["Cu", "1a", 0, 0, 0], ["V", "2i", 0.2122, 0.548, 0.681], ["O", "2i", 0.081, 0.8651, 0.752], ["O", "2i", 0.2856, 0.2825, 0.8877], ["O", "2i", 0.2733, 0.4688, 0.3986]], "relaxed_in": "r²SCAN", "starting_structure": "a calculated one from the Materials Project"}, "values": {"electronic_permittivity": 4.48, "refractive_index": 2.12, "principal_refractive_indices": [2.026, 2.146, 2.177], "birefringence": 0.151, "reflectance_below_the_gap": 0.129, "electronic_polarisability_Å3_per_formula_unit": 14.2, "electronic_permittivity_tensor": [[4.57, 0.19, -0.2], [0.19, 4.5, 0.16], [-0.2, 0.16, 4.38]], "born_charges_e": [{"site": "Cu", "mean": 2.49, "tensor": [[1.83, 0.3, -0.13], [0.47, 3.0, 0.9], [-0.43, -0.29, 2.64]]}, {"site": "V", "mean": 4.77, "tensor": [[5.93, 0.12, -0.26], [0, 4.26, -0.46], [-0.06, 0.4, 4.11]]}, {"site": "O1", "mean": -1.71, "tensor": [[-0.8, -0.06, -0.04], [-0.01, -3.19, -1.06], [0.04, -1.05, -1.14]]}, {"site": "O2", "mean": -1.78, "tensor": [[-1.2, -0.25, 0.25], [-0.24, -1.92, 1.43], [0.2, 1.41, -2.23]]}, {"site": "O3", "mean": -2.52, "tensor": [[-4.85, 0.04, 0.12], [0.01, -0.65, -0.36], [0.04, -0.62, -2.07]]}]}, "ground_state": {"method": "r²SCAN", "program": "dft", "energy_above_hull_meV_per_atom": 0, "magnetic_order": "ferromagnetic", "kind_of_order_is_decided_in_this_method": false}, "notes_on_the_results": {"notes": ["Where the gap without exact exchange is narrow or closed, as it is here, HSE06's electronic permittivity can be far off.", "The remaining notes are on the crystal's structure and ground state.", "The magnetic order is undecided, since the lowest states are too close to rank with confidence.", "The gap depends on the order: in r²SCAN and on the same k-points, another state, with opposed spins and no net moment, has a gap that is 0.07 eV wider.", "Without a U, the gap in r²SCAN of a compound with moments on an open d shell can be several times too narrow."]}, "run_times": {"this_property": ["HSE06 single point (9 atoms, 40 k-points, spin-polarised): 41 s on 16 vCPUs (AMD EPYC).", "HSE06 DFPT permittivity and Born charges with their ground state (9 atoms, 40 k-points, spin-polarised): 6.1 min on 16 vCPUs (Intel Xeon).", "Together these used 1.8 vCPU-hours."]}}